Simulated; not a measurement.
{"formula": "Ca4(CN2)N2", "space_group": "Pnma", "property": "point defect", "of": {"defect": "Na on Ca's site", "site": ["Ca", "4c", 0.3764, 0.25, 0.8845]}, "method": {"name": "HSE06 supercell at one k-point, with the atoms held where r²SCAN left them after a search in PBEsol, and corrected for its size", "program": "VASP 6.6.1, with our DFT code for the band gap and the permittivities, and pydefect 0.10.1 for the correction", "known_error": "Only two deep acceptors' levels were checked, which were 0.06 and 0.13 eV deeper than measured; it binds localised holes less deeply than our study in r²SCAN, by up to 2 eV in the widest gaps."}, "notes": ["VASP then ran HSE06 on six of the defect's structures and on the perfect cell, with the atoms held. Those are the states that were stable in r²SCAN or might become so, and the hybrid hasn't tested any other charge. The valence-band top is the perfect cell's highest level, moved by r²SCAN's step from its k-point to the true top, and the gap of 2.8 eV is HSE06's by our DFT code.", "Only the nearest neighbours are listed, so longer bonds may be left out.", "The remaining notes are on the crystal's structure and ground state.", "The gap in r²SCAN is typically 20 to 30% too narrow, by our tests."], "caution": "Some of these results are doubtful; see the notes after them.", "values": {"host_band_gap_eV": 2.79, "stable_charges": [2, -1], "further_charges_may_be_stable": true, "transition_levels": [{"charges": "+2/-1", "above_valence_band_eV": 0.68, "below_conduction_band_eV": 2.11}]}, "structure": {"cell": {"a": 11.414, "b": 3.555, "c": 13.841}, "sites": [["Ca", "4c", 0.1133, 0.25, 0.1718], ["Ca", "4c", 0.1403, 0.25, 0.7605], ["Ca", "4c", 0.3764, 0.25, 0.8845], ["Ca", "4c", 0.3797, 0.25, 0.46], ["C", "4c", 0.3603, 0.25, 0.0873], ["N", "4c", 0.2332, 0.25, 0.3154], ["N", "4c", 0.2672, 0.25, 0.0423], ["N", "4c", 0.4543, 0.25, 0.1318], ["N", "4c", 0.5003, 0.25, 0.6167]], "relaxed_in": "r²SCAN", "starting_structure": "a calculated one from the Materials Project"}, "ground_state": {"method": "r²SCAN", "program": "our DFT code", "energy_above_hull_meV_per_atom": 0, "magnetic_order": "none"}, "notes_on_the_results": {"notes": ["Charges from +3 to −1 were calculated, in a supercell of 108 atoms whose images lie 10.7 Å apart. There, at one mean-value k-point, away from Γ, VASP relaxed 19 defect structures with PBEsol, and then, with r²SCAN, the best at each charge that the defect held. A relaxation stops, often at its first step in the second functional, once it is predicted to gain under 4 meV more in the first or 8 meV in the second, and that gain is counted. One that runs out of steps may have up to 50 meV left. The size correction (after Kumagai and Oba) uses a static permittivity of 14.1 to 16.0 by axis. Of three sites it is on the one that is lowest at a charge of −1, by 0.12 and 0.24 eV in PBEsol. Its other charges were started only there, and on another site its levels may differ. Of the four sites that Ca has, only three were calculated.", "As the Fermi level rises through the gap, the defect's charge goes from +2 to −1. (+2/−1) lies 0.68 eV above the valence-band top and 2.11 eV below the conduction-band bottom. It takes more than one electron at once (negative U), and there the charge +1 lies 0.63 eV higher and 0 lies 0.03 eV higher.", "Counting from the valence-band top, the study from r²SCAN's energies, in the same gap, has (+2/0) unsettled at 0.52 eV; (0/−1) at 0.83 eV. That study's energy at a charge of 0 isn't plain r²SCAN's, whose self-interaction tends to spread a carrier. The trapped hole's energy is taken from its orbital, as calculated in the same structure without that carrier.", "At a charge of −1, it has 5 N at 2.52 to 2.73 Å and 1 C at 2.80 Å, where Ca had 5 N at 2.38 to 2.64 Å and 1 C at 2.81 Å. At a charge of +2, with one unpaired electron and 81% of the atoms' spin on two N, it has 4 N at 2.27 to 2.60 Å and 1 C at 2.44 Å, where Ca had 5 N at 2.38 to 2.64 Å and 1 C at 2.81 Å (of which 1 N is now 2.79 Å away), and lies 0.7 Å off the site, and one N atom has moved 2.3 Å off its site, and two N have formed a bond of 1.30 Å.", "At a charge of +2, HSE06 leaves a force of 0.9 eV/Å, net of any in the perfect cell, on an atom, so that state might gain up to some tenths of an eV by relaxing. With self-interaction taken out, the study in r²SCAN traps a hole 0.83 eV from the valence-band top, at a charge of 0. Methods can differ by half an eV or more on such a carrier, even on one structure.", "HSE06 often makes so wide a gap too narrow, by a few tenths of an eV or, in the widest, by over 2 eV, so levels may lie further from one edge or both than is given, and one just inside the true gap may be missed."]}, "run_times": {"this_property": ["Our DFT code, r²SCAN single point (36 atoms, 20 k-points): 26 s on 4 vCPUs (Intel Xeon Platinum 8259CL).", "Our DFT code, HSE06 single point with band energies (36 atoms, 24 k-points, bands at 1 k-point): 2.7 min on 32 vCPUs (Intel Xeon).", "Our DFT code, r²SCAN single point with band energies (36 atoms, 48 k-points, bands at 4 k-points): 22 s on 4 vCPUs (AMD EPYC 9R45).", "Our DFT code, r²SCAN DFPT Γ-point phonons, permittivity and Born charges with their ground state (36 atoms, 28 k-points, further k-points of its own for the field's response): 89 s on 16 vCPUs (AMD EPYC).", "pydefect, finite-size charge corrections, 31 runs: 2 to 6 s each on 4 vCPUs, summing to 86 s.", "Its runs, timed or not, include those on the perfect crystal, and the semilocal search for the defect's structures."]}}